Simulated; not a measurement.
{"formula": "Co3Ni4", "space_group": "I4/mmm", "property": "plasma frequency and Fermi velocity", "method": {"name": "r²SCAN", "program": "The DFT code and BoltzTraP2 26.3.1", "known_error": "In our tests on 28 metals, its plasma frequencies missed the measured ones by 13% in the median and were mostly too high, most of all in the magnets Fe and FeSn, at 1.7 and 2.6 times the measured."}, "notes": ["BoltzTraP2 interpolated the bands from 673 irreducible k-points. The sums over the Fermi surface are at 300 K, without spin–orbit coupling. The plasma frequency is Drude's, unscreened. All electrons are taken to have one mean free path λ, which isn't calculated. Correlations that make electrons heavier are left out.", "These are the figures of the magnetic order that is given, and can change much with that order.", "The remaining notes are on the crystal's structure and ground state.", "r²SCAN puts the magnetic metals Cr, Fe and Co too low in energy beside many of their compounds, so one that has been made can seem unstable, most of all where that element is among its competing phases.", "r²SCAN can give a metal moments that are too large, or that the real one lacks, and can choose the wrong order."], "structure": {"cell": {"a": 2.459, "c": 24.513}, "sites": [["Co", "2a", 0, 0, 0], ["Co", "4e", 0, 0, 0.2855], ["Ni", "4e", 0, 0, 0.1434], ["Ni", "4e", 0, 0, 0.4287]], "relaxed_in": "r²SCAN", "starting_structure": "a calculated one from the Alexandria database"}, "values": {"plasma_frequency_eV": 6.95, "rms_fermi_velocity_1e5_m_per_s": 4.72, "resistivity_times_mean_free_path_1e-16_ohm_m2": 6.3, "lowest_plasma_frequency_eV": 6.67, "highest_plasma_frequency_eV": 7.08, "resistivity_times_mean_free_path_along_best_axis_1e-16_ohm_m2": 5.49, "resistivity_times_mean_free_path_along_worst_axis_1e-16_ohm_m2": 8.92, "spin_polarisation_of_current_percent": 49}, "ground_state": {"method": "r²SCAN", "program": "dft", "energy_above_hull_meV_per_atom": 19, "magnetic_order": "ferromagnetic"}, "notes_on_the_results": {"notes": ["The plasma frequency is 7.08 eV in the ab plane and 6.67 along c, with a root mean square of 6.95.", "The resistivity times λ is 5.49 × 10⁻¹⁶ Ω m² in the ab plane and 8.92 along c, with a harmonic mean of 6.30.", "The mean plasma frequency is 5.99 eV for the majority spin and 3.52 eV for the minority spin, which add in squares. In these sums the two spins have 0.14 and 0.74 states per eV and atom, with root-mean-square velocities of 10.3 and 2.60 × 10⁵ m/s. With one relaxation time, the current's spin polarisation is 49%, in favour of the majority spin."]}, "run_times": {"this_property": ["r²SCAN single point with band energies, 6 runs (7 atoms, 1,323 k-points, spin-polarised): from 13 s (bands at 114 k-points) to 24 s (bands at 320 k-points) on 16 vCPUs (AMD EPYC), summing to 1.7 min.", "BoltzTraP2, band interpolation and Boltzmann transport, 3 runs (7 atoms, 22 bands): from 46 s (114 irreducible k-points) to 49 s (289 irreducible k-points) on 4 vCPUs (AMD EPYC), summing to 2.4 min.", "Together these used 37 vCPU-minutes."]}}